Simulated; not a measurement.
{"title": "S (adatom) + Si (top layer) → S (top layer) + Si (adatom), on Si₀.₇₅Ge₀.₂₅(001)-2×1, strained to the lattice of Si (−1.0%), with its path", "sort": "an adatom's exchange into the top layer", "process": "epitaxy on Si₀.₇₅Ge₀.₂₅ from the vapour, or its doping, pretreatment or contamination", "equation": "S (adatom) + Si (top layer) → S (top layer) + Si (adatom)", "surface": "Si₀.₇₅Ge₀.₂₅(001)-2×1, strained to the lattice of Si (−1.0%): rows of dimers, eight to a cell. It is clean. Before the step it holds one adatom, in the lowest place that was found outside the top layer. The displaced atom ends wherever the lowest path that was found leaves it, which needn't be its own lowest place.", "series": [{"series": "an adatom's exchange into the top layer, as the dopant changes (crystal: Si₀.₇₅Ge₀.₂₅; face: (001)-2×1; cover: none; strain: that of growth on Si)", "what_changes": "the dopant", "here": "S"}, {"series": "an adatom's exchange into the top layer, as the crystal changes (dopant: S; face: (001)-2×1; cover: none; strain: that of growth on Si)", "what_changes": "the crystal", "here": "Si₀.₇₅Ge₀.₂₅"}], "method": {"slab": "The slab has 7 atomic layers, and was built, before its strain, at the weighted mean of the r²SCAN+rVV10 lattice constants of Si and Ge. Its atoms are in one fixed random arrangement, apart from the site's, and other arrangements would give other values. Its lowest two layers are held, as is the underside's ending of H. The top's reconstruction and cover were chosen, and weren't tested against others. For this record DFT relaxed all but the 64 held atoms of the slab's 145 (Ge₂₇Si₈₅H₃₂S), in a periodic cell of 15.37 by 15.37 Å at 90° (2.36 nm²) that is 25 Å high.", "dft": "Plane-wave PAW DFT in our DFT code, with a cutoff of 510 eV (around which the plane waves fade out), the single k-point (0.25, 0.25), Gaussian smearing of 0.02 eV and a dipole correction. Structures were converged on r²SCAN+rVV10's own forces, to 0.03 eV/Å unless a doubt says otherwise, by our optimiser, in which a learned potential only chooses the next point. Each energy is then a single point with a search for lower electronic states, magnetic ones included. The values in HSE06-D3(BJ), rev-vdW-DF2 and RPBE are such single points on r²SCAN+rVV10's structures, and not those methods' own minima or saddles. RPBE has no dispersion term, so can put a state that dispersion binds, as it does a large adsorbed molecule, far too high.", "search": "Paths were searched with the potential PET-MAD (PET-MAD-S 1.6, learned from r²SCAN without spin), with D3(BJ) added. It relaxed 32 chains of images to 8 given ends, and found 31 paths, repeats included. 4 of the lowest paths were then tried in DFT. The record gives one that runs downhill from the gas if there is one, and otherwise the lowest, preferring those without side reactions. Each saddle has a negative curvature in DFT, and was followed down on both sides. A lower path, or another reaction altogether, may exist.", "zero_point_terms": "They are harmonic, from the vibrations of 5 atoms at and around the reacting bonds, with all the others held. Each is for r²SCAN+rVV10's own states, and needn't suit a method whose value is between others. ", "warnings": "The optimiser's points go through the program's interface for dynamics, which can warn of a trajectory's energy whenever the search jumps to an unrelated structure. A real change of electronic state at a given structure shows against its single point, and is then listed as a doubt."}, "known_errors": ["This sort of step hasn't been checked against measurements. Where 17 of our saddles' energies from the gas were set against experiments, mostly for small molecules on silicon and metals, r²SCAN+rVV10 was off by 0.38 eV on average (70% of their mean size), and too low in 16. On the same structures the error was 0.30 eV (55%) in rev-vdW-DF2, 0.28 eV (51%) in RPBE.", "In 94 random steps of this kind, a second search with two to four times the tries found a path more than 0.1 eV lower, or one with no barrier, in 6, where barriers averaged 1.0 eV. Six slower ones hadn't ended, and neither search can find a mechanism that wasn't among its routes.", "On our structures, mostly of non-metals, VASP's single points repeated 133 of r²SCAN+rVV10's barriers to 0.008 eV on average (1% of their mean size), and 159 reaction energies to 0.012 eV (1%). A finer k-mesh moved such values by under 0.01 eV on average (under 1%), and by 0.17 eV at most.", "Energies are electronic ones, extrapolated to no smearing, with no zero-point, thermal or entropy terms and no spin–orbit coupling. They hold for this slab and coverage, and the slab's size wasn't varied for this case."], "doubts": ["Some of these results are doubtful; see the notes after them."], "reacting_bonds": {"site_and_mechanism": "the S adatom takes a top Si atom's place, and pushes it out onto the surface"}, "outcome": "7 saddles were found on the path.", "values": [{"quantity": "barrier", "definition": "The energy of saddle 6 less that of intermediate 1. It's the path's largest rise from a minimum to a later saddle.", "eV": {"r²SCAN+rVV10": 1.89, "HSE06-D3(BJ)": 1.9, "rev-vdW-DF2": 1.58, "RPBE": 1.74}, "agreement": "The slab's 3 methods with dispersion span 0.32 eV, or 17% of r²SCAN+rVV10's value.", "zero_point_term_to_add_eV": {"r²SCAN+rVV10": -0.05}}, {"quantity": "reverse barrier", "definition": "The energy of saddle 6 less that of the path's end. It's the largest such rise on the way back from the path's end.", "eV": {"r²SCAN+rVV10": 0.84, "HSE06-D3(BJ)": 0.75, "rev-vdW-DF2": 0.77, "RPBE": 0.84}, "agreement": "The slab's 3 methods with dispersion span 0.09 eV, or 11% of r²SCAN+rVV10's value.", "zero_point_term_to_add_eV": {"r²SCAN+rVV10": -0.01}}, {"quantity": "reaction energy", "definition": "The energy of the path's end less that of the surface before the step. It's negative where the step releases energy. The product is the minimum in which this path ends, and may not be the lowest.", "eV": {"r²SCAN+rVV10": 1.01, "HSE06-D3(BJ)": 1.15, "rev-vdW-DF2": 0.75, "RPBE": 0.84}, "agreement": "The slab's 3 methods with dispersion agree on the sign, and span 0.40 eV, or 40% of r²SCAN+rVV10's value. RPBE, without dispersion, has the same sign as r²SCAN+rVV10.", "zero_point_term_to_add_eV": {"r²SCAN+rVV10": -0.04}}, {"quantity": "reaction energy to the lowest product found", "definition": "The same equation's energy, to the lowest product of a separate search over sites and conformers, which a learned potential proposed and DFT relaxed. No path to that product was calculated. This case's series take this value. In it Si10 is bonded to Si9, Si13 and Si25; S145 is bonded to Si22, Si9 and Si26.", "eV": {"r²SCAN+rVV10": 0.6, "HSE06-D3(BJ)": 0.7, "rev-vdW-DF2": 0.42, "RPBE": 0.54}, "agreement": "The slab's 3 methods with dispersion agree on the sign, and span 0.28 eV, or 47% of r²SCAN+rVV10's value. RPBE, without dispersion, has the same sign as r²SCAN+rVV10."}], "rate_constants": {"about": "log₁₀ of rates in s⁻¹ over one saddle at one site, by harmonic transition-state theory. Each takes its method's energies, and r²SCAN+rVV10's quantum vibrations of the atoms that the zero-point terms cover, with those under 50 cm⁻¹ raised to that. The spread is that of the methods with dispersion. It isn't the whole error, since tunnelling, other paths, anharmonic motion and the other atoms' entropy are left out. None is given where a barrier is too low for the theory, or from a molecule that the method binds by under 3kT. They haven't been checked against measurements, and aren't rates of growth or etching.", "tables": [{"of": "From intermediate 1 over saddle 6. ", "rates": [{"celsius": 400, "log10_per_second": {"r²SCAN+rVV10": -0.6, "HSE06-D3(BJ)": -0.8, "rev-vdW-DF2": 1.6, "RPBE": 0.4}, "spread_in_decades": 2.4}, {"celsius": 600, "log10_per_second": {"r²SCAN+rVV10": 2.6, "HSE06-D3(BJ)": 2.5, "rev-vdW-DF2": 4.3, "RPBE": 3.4}, "spread_in_decades": 1.8}, {"celsius": 800, "log10_per_second": {"r²SCAN+rVV10": 4.6, "HSE06-D3(BJ)": 4.5, "rev-vdW-DF2": 6.0, "RPBE": 5.3}, "spread_in_decades": 1.5}, {"celsius": 1000, "log10_per_second": {"r²SCAN+rVV10": 6.0, "HSE06-D3(BJ)": 5.9, "rev-vdW-DF2": 7.2, "RPBE": 6.6}, "spread_in_decades": 1.3}]}, {"of": "Backwards from the path's end over saddle 6. ", "rates": [{"celsius": 400, "log10_per_second": {"r²SCAN+rVV10": 6.6, "HSE06-D3(BJ)": 7.3, "rev-vdW-DF2": 7.2, "RPBE": 6.7}, "spread_in_decades": 0.7}, {"celsius": 600, "log10_per_second": {"r²SCAN+rVV10": 8.1, "HSE06-D3(BJ)": 8.6, "rev-vdW-DF2": 8.5, "RPBE": 8.1}, "spread_in_decades": 0.5}, {"celsius": 800, "log10_per_second": {"r²SCAN+rVV10": 9.0, "HSE06-D3(BJ)": 9.4, "rev-vdW-DF2": 9.3, "RPBE": 9.0}, "spread_in_decades": 0.4}, {"celsius": 1000, "log10_per_second": {"r²SCAN+rVV10": 9.6, "HSE06-D3(BJ)": 10.0, "rev-vdW-DF2": 9.9, "RPBE": 9.6}, "spread_in_decades": 0.4}]}]}, "notes": ["HSE06-D3(BJ)'s values are less sure, since the program warned of the surface before the step, saddle 1, intermediate 1, saddle 2, saddle 3, saddle 4, saddle 5, saddle 6, saddle 7 and the path's end (dispersion reference change)."], "states": {"about": "All of these are r²SCAN+rVV10's, unless a key names another method. An atom's number is its place in the cell, and a bonded neighbour is any atom within about 1.3 times the sum of the covalent radii, which at a saddle can be a mere contact. Energies count from the surface before the step, with any arriving gas far away. An imaginary wavenumber is from DFT's curvature along a direction that the optimiser's model gave, so its size is a lower limit. Bader's charges are left out where their basins were doubtful, and on a slab with covalent bonds between like atoms, where their signs can mislead. Löwdin's are on another scale, and are too positive by the electrons that their orbitals miss, as their mean shows. Atoms' moments are Hirshfeld's. A slab's gap and edges are those of the whole thin slab at its k-points, surface states and underside included, so they aren't the material's own. Those points omit Γ, so they can overstate even the slab's gap, and serve only to compare states. The dipole is the whole cell's, and is positive where its positive end is on top.", "in_order": [{"state": "the surface before the step", "is": "a minimum", "energy_eV": 0.0, "bonded_neighbours_Å": {"Si9": "S145 2.19, Si10 2.31, Si21 2.34, Si25 2.35", "S145": "Si10 2.15, Si9 2.19"}, "loewdin_charges_e": {"Si9": 0.22, "S145": -0.22, "mean of all atoms": 0.04}, "gap_eV": {"r²SCAN+rVV10": 0.72, "HSE06-D3(BJ)": 1.1}, "band_edges_from_the_vacuum_eV": {"r²SCAN+rVV10": {"highest_filled": -5.36, "lowest_empty": -4.65}, "HSE06-D3(BJ)": {"highest_filled": -5.53, "lowest_empty": -4.43}}, "dipole_e_Å": -0.31}, {"state": "the path's start", "is": "a minimum", "energy_eV": 0.0}, {"state": "saddle 1", "is": "a saddle", "energy_eV": 0.17, "imaginary_wavenumber_per_cm": 129, "bonded_neighbours_Å": {"Si9": "S145 2.18, Si10 2.31, Si21 2.33, Si25 2.34", "S145": "Si10 2.16, Si9 2.18"}, "loewdin_charges_e": {"Si9": 0.23, "S145": -0.22, "mean of all atoms": 0.04}, "moments_muB": {"cell": 0.0, "Si13": 0.38, "Ge14": -0.36}, "gap_eV": {"r²SCAN+rVV10": 0.49, "HSE06-D3(BJ)": 0.8}, "dipole_e_Å": -0.29}, {"state": "intermediate 1", "is": "a minimum", "energy_eV": -0.03, "bonded_neighbours_Å": {"Si9": "S145 2.17, Si10 2.32, Si25 2.34, Si21 2.34", "S145": "Si9 2.17, Si10 2.17"}, "loewdin_charges_e": {"Si9": 0.23, "S145": -0.22, "mean of all atoms": 0.04}, "gap_eV": {"r²SCAN+rVV10": 0.75, "HSE06-D3(BJ)": 1.13}, "dipole_e_Å": -0.32}, {"state": "saddle 2", "is": "a saddle", "energy_eV": 1.48, "imaginary_wavenumber_per_cm": 139, "bonded_neighbours_Å": {"Si9": "S145 2.05, Si21 2.35, Si25 2.37, Si10 2.40", "S145": "Si9 2.05"}, "loewdin_charges_e": {"Si9": 0.33, "S145": -0.36, "mean of all atoms": 0.04}, "moments_muB": {"cell": 0.0, "Si10": -0.38, "S145": 0.34}, "gap_eV": {"r²SCAN+rVV10": 0.23, "HSE06-D3(BJ)": 0.49}, "dipole_e_Å": -0.47, "other_bonds_since_the_reactants": "Si10–S145 parted"}, {"state": "intermediate 2", "is": "a minimum", "energy_eV": 0.87, "other_bonds_since_the_reactants": "Si13–Si45 and Si25–S145 formed, and Si10–S145 parted"}, {"state": "saddle 3", "is": "a saddle", "energy_eV": 1.13, "imaginary_wavenumber_per_cm": 129, "bonded_neighbours_Å": {"Si9": "S145 2.10, Si21 2.32, Si10 2.32, Si25 2.80", "S145": "Si9 2.10, Si25 2.21"}, "loewdin_charges_e": {"Si9": 0.44, "S145": -0.22, "mean of all atoms": 0.04}, "moments_muB": {"cell": 0.0, "Si13": 0.34, "Ge14": -0.34}, "gap_eV": {"r²SCAN+rVV10": 0.43, "HSE06-D3(BJ)": 0.73}, "dipole_e_Å": -0.32, "other_bonds_since_the_reactants": "Si25–S145 formed, and Si10–S145 parted"}, {"state": "intermediate 3", "is": "a minimum", "energy_eV": 0.97, "other_bonds_since_the_reactants": "Si25–S145 formed, and Si10–S145 parted"}, {"state": "saddle 4", "is": "a saddle", "energy_eV": 1.53, "imaginary_wavenumber_per_cm": 83, "bonded_neighbours_Å": {"Si9": "S145 2.19, Si10 2.27, Si21 2.50, Si22 2.65", "S145": "Si9 2.19, Si25 2.25, Si21 2.51"}, "loewdin_charges_e": {"Si9": 0.27, "S145": -0.14, "mean of all atoms": 0.04}, "gap_eV": {"r²SCAN+rVV10": 0.65, "HSE06-D3(BJ)": 1.0}, "dipole_e_Å": -0.26, "other_bonds_since_the_reactants": "Si9–Si22, Si21–S145 and Si25–S145 formed, and Si9–Si25 and Si10–S145 parted"}, {"state": "intermediate 4", "is": "a minimum", "energy_eV": 1.47, "other_bonds_since_the_reactants": "Si9–Si22, Si21–S145 and Si25–S145 formed, and Si9–Si25 and Si10–S145 parted"}, {"state": "saddle 5", "is": "a saddle", "energy_eV": 1.78, "imaginary_wavenumber_per_cm": 277, "bonded_neighbours_Å": {"Si9": "Si10 2.29, Si22 2.57, S145 2.31", "S145": "Si21 2.25, Si9 2.31, Si25 2.31"}, "loewdin_charges_e": {"Si9": 0.18, "S145": -0.11, "mean of all atoms": 0.04}, "moments_muB": {"cell": 0.0, "Si6": 0.22, "Si5": -0.19}, "gap_eV": {"r²SCAN+rVV10": 0.44, "HSE06-D3(BJ)": 0.79}, "dipole_e_Å": -0.26, "other_bonds_since_the_reactants": "Si9–Si22, Si21–S145 and Si25–S145 formed, and Si9–Si21, Si9–Si25 and Si10–S145 parted"}, {"state": "intermediate 5", "is": "a minimum", "energy_eV": 1.74, "other_bonds_since_the_reactants": "Si5–Si9, Si9–Si22, Si21–S145 and Si25–S145 formed, and Si9–Si21, Si9–Si25 and Si10–S145 parted"}, {"state": "saddle 6", "is": "a saddle", "energy_eV": 1.86, "imaginary_wavenumber_per_cm": 97, "bonded_neighbours_Å": {"Si9": "Si10 2.31, Si22 2.45, Si6 2.69", "S145": "Si21 2.19, Si25 2.25"}, "loewdin_charges_e": {"Si9": 0.17, "S145": -0.21, "mean of all atoms": 0.04}, "gap_eV": {"r²SCAN+rVV10": 0.42, "HSE06-D3(BJ)": 0.76}, "dipole_e_Å": -0.26, "other_bonds_since_the_reactants": "Si6–Si9, Si9–Si22, Si21–S145 and Si25–S145 formed, and Si9–Si21, Si9–Si25, Si9–S145 and Si10–S145 parted"}, {"state": "intermediate 6", "is": "a minimum", "energy_eV": 1.24, "other_bonds_since_the_reactants": "Si5–Si9, Si6–Si9, Si9–Si22, Si21–S145 and Si25–S145 formed, and Si9–Si21, Si9–Si25, Si9–S145 and Si10–S145 parted"}, {"state": "saddle 7", "is": "a saddle", "energy_eV": 1.3, "imaginary_wavenumber_per_cm": 109, "bonded_neighbours_Å": {"Si9": "Si6 2.26, Si5 2.33, Si10 2.57", "S145": "Si21 2.21, Si25 2.22"}, "loewdin_charges_e": {"Si9": 0.17, "S145": -0.24, "mean of all atoms": 0.04}, "gap_eV": {"r²SCAN+rVV10": 0.53, "HSE06-D3(BJ)": 0.86}, "dipole_e_Å": -0.24, "other_bonds_since_the_reactants": "Si5–Si9, Si6–Si9, Si21–S145 and Si25–S145 formed, and Si9–Si21, Si9–Si25, Si9–S145 and Si10–S145 parted"}, {"state": "the path's end", "is": "a minimum", "energy_eV": 1.01, "bonded_neighbours_Å": {"Si9": "Si6 2.28, Si5 2.35, Si10 2.72", "S145": "Si21 2.27, Si25 2.31, Si10 2.39"}, "loewdin_charges_e": {"Si9": 0.16, "S145": -0.11, "mean of all atoms": 0.04}, "gap_eV": {"r²SCAN+rVV10": 0.36, "HSE06-D3(BJ)": 0.66}, "dipole_e_Å": -0.24, "other_bonds_since_the_reactants": "Si5–Si9, Si6–Si9, Si21–S145 and Si25–S145 formed, and Si9–Si21, Si9–Si25 and Si9–S145 parted"}]}, "structures": {"about": "Positions in Å of the reacting groups and the atoms that hold them, with the vacuum along +z. The slab is periodic in its plane, so two bonded atoms may be printed a cell apart. The minima and saddles are r²SCAN+rVV10's.", "the path's start": "Si5 0.57 3.86 15.49; Si6 2.76 3.79 14.71; Si9 0.67 7.69 14.95; Si10 2.99 7.68 14.96; Si21 0.15 5.64 13.97; Si22 3.72 5.74 13.91; Si25 0.11 9.74 13.95; S145 1.86 7.69 16.79", "saddle 1": "Si5 0.57 3.87 15.50; Si6 2.76 3.79 14.71; Si9 0.71 7.66 14.97; Si10 3.02 7.66 14.98; Si21 0.15 5.63 13.97; Si22 3.72 5.73 13.90; Si25 0.11 9.66 13.92; S145 1.87 7.67 16.81", "saddle 2": "Si5 0.59 3.86 15.44; Si6 2.77 3.83 14.68; Si9 0.56 7.64 15.15; Si10 2.95 7.73 14.99; Si21 0.12 5.66 13.96; Si22 3.70 5.82 13.89; Si25 0.13 9.58 13.86; S145 -0.63 8.39 16.64", "saddle 3": "Si5 0.66 3.95 15.47; Si6 2.84 3.82 14.64; Si9 1.13 7.48 14.93; Si10 3.38 7.55 15.48; Si21 0.24 5.65 13.84; Si22 3.73 5.83 13.87; Si25 -0.04 9.86 14.02; S145 -0.35 8.67 15.85", "saddle 4": "Si5 0.58 3.83 15.47; Si6 2.77 3.89 14.67; Si9 1.84 6.88 15.39; Si10 3.95 7.71 15.47; Si21 0.22 5.61 13.97; Si22 3.79 5.85 13.92; Si25 0.08 9.77 13.87; S145 -0.09 7.86 15.04", "saddle 5": "Si5 1.06 4.00 14.89; Si6 3.30 3.80 15.22; Si9 2.12 6.75 15.79; Si10 4.18 7.69 15.47; Si21 0.09 5.84 13.82; Si22 3.69 5.78 14.00; Si25 0.12 9.69 13.85; S145 0.15 7.72 15.06", "saddle 6": "Si5 1.08 4.02 14.75; Si6 3.30 3.87 15.35; Si9 2.49 6.39 15.87; Si10 4.43 7.54 15.37; Si21 0.09 5.93 13.84; Si22 3.69 5.71 13.85; Si25 0.10 9.61 13.89; S145 0.18 7.72 15.10", "saddle 7": "Si5 0.69 4.11 15.26; Si6 3.27 3.81 15.00; Si9 2.33 5.30 16.42; Si10 3.52 7.39 15.50; Si21 0.13 5.93 13.86; Si22 3.75 5.74 13.81; Si25 0.10 9.61 13.88; S145 0.34 7.76 15.08", "the path's end": "Si5 0.62 4.07 15.35; Si6 3.21 3.83 15.05; Si9 2.24 5.19 16.62; Si10 2.92 7.52 15.40; Si21 0.13 5.82 13.83; Si22 3.64 5.78 13.85; Si25 0.17 9.67 13.86; S145 0.58 7.71 15.01"}, "notes_on_the_results": {"doubts": ["In at least one state a bare dimer is flat, with opposed spins, where the clean face's are buckled. ", "The program warned of the lowest product in HSE06-D3(BJ) (dispersion reference change).", "A bare Si–Ge dimer tilts the other way in one of the two states of the barrier. "]}, "run_times": ["relaxations with the learned potential PET-MAD and D3(BJ), 5 runs (145 atoms): 62 to 445 s each on 8 vCPUs (Intel Xeon).", "r²SCAN+rVV10 relaxation in our DFT code, with the learned potential PET-MAD choosing the steps, 10 runs (145 atoms): 44 to 160 s each on 16 vCPUs (AMD EPYC, AMD EPYC 9755, Intel Xeon).", "r²SCAN+rVV10 single point in our DFT code, with a search for lower electronic states, 36 runs (145 atoms): 195 to 802 s each on 16 vCPUs (AMD EPYC, AMD EPYC 9755, Intel Xeon, Intel Xeon 6975P-C, Intel Xeon Platinum 8124M).", "search for the step's paths with the learned potential PET-MAD and D3(BJ) (145 atoms): 9,596 s on 16 vCPUs (AMD EPYC).", "r²SCAN+rVV10 search for saddles and their ends in our DFT code, with the learned potential PET-MAD choosing the steps, 2 runs (145 atoms): 14,261 to 35,095 s each on 16 vCPUs (AMD EPYC).", "rev-vdW-DF2 single point in our DFT code, with a search for lower electronic states, 2 runs (145 atoms): 89 to 151 s each on 16 vCPUs (AMD EPYC, Intel Xeon 6975P-C).", "RPBE single point in our DFT code, with a search for lower electronic states, 2 runs (145 atoms): 87 to 242 s each on 16 vCPUs (Intel Xeon 6975P-C, Intel Xeon Platinum 8124M).", "HSE06-D3(BJ) single point in our DFT code, with a search for lower electronic states, 2 runs (145 atoms): 24 to 25 s each on one H100.", "rev-vdW-DF2 single points on 9 structures in our DFT code, with a search for lower electronic states (145 atoms): 1,354 s on 16 vCPUs (AMD EPYC).", "RPBE single points on 9 structures in our DFT code, with a search for lower electronic states (145 atoms): 1,929 s on 16 vCPUs (Intel Xeon).", "HSE06-D3(BJ) single points on 9 structures in our DFT code, with a search for lower electronic states (145 atoms): 255 s on one H100.", "r²SCAN+rVV10 force constants by finite differences in our DFT code, 10 runs (145 atoms): 389 to 5,828 s each on 16 vCPUs (AMD EPYC, AMD EPYC 9755, Intel Xeon, Intel Xeon Platinum 8124M, Intel Xeon Platinum 8259CL)."]}